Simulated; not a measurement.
{"material": "amorphous Lu₀.₆Zr₀.₄O₁.₇ on GaN", "family": "amorphous insulators on GaN and silicon carbide", "design": {"channel": "GaN", "host": "Lu", "guest": "Zr", "share": 0.4, "nitrogen": 0}, "what": "one periodic stack of amorphous Lu₀.₆Zr₀.₄O₁.₇ and GaN(0001), with two interfaces", "formula": "Ga120Lu24Zr16H18N120O77", "method": "Quenched from the melt with the learned potential PET-MAD, and partly relaxed in r²SCAN with the channel's inner planes held. The barriers use this stack's line-up, HSE06 edges for the channel, and dielectric-dependent PBE0 edges for the vibrating glass. The channel is two mirrored halves, whose backs are capped with hydrogen and face each other across a gap.", "check_against_measurements": {"summary": "Barriers for holes were compared with 18 photoemission values from three groups, mostly of simple oxides on GaN. A change of insulator within one group's values was 0.63 eV off, against 1.03 eV for predicting no change, but among the metal oxides alone it was hardly better than predicting no change. Barriers for electrons failed the same check (1.6 eV off, no better than no change), and oxynitrides, the interface's own dipole and the other properties are unchecked.", "properties": {"barrier for holes": {"bar": "missed, with an error in a change of 0.63 eV, where 0.5 was allowed and predicting no change gives 1.03", "least_change_taken_as_resolved": "0.65 eV"}}, "failed": {"barrier for electrons": "an error in a change of 1.63 eV, against a bar of 0.50 and 1.60 for predicting no change"}}, "known_limit": "Against 12 measured cases on GaN and SiC, ten of this method's conduction edges were within about 0.8 eV, as often high as low. MgO's was about 3 eV too low, and that of an oxide of Al and Ti 1.5 eV too high. So a change in the barrier for electrons between insulators was no better than predicting none.", "caveats": ["By our own rule, a cell is partly crystallised if its cations' strongest Bragg peak is over half a perfect crystal's. Glassy ones have 0.15 to 0.4 of it, and some lie between.", "The hybrid's gaps of these glasses can miss those of real films by about 2 eV either way. Silica's is 9.9 eV against a measured 8.9 (Afanas'ev and Stesmans, 2000), and MgO's barriers on GaN are 2.3 eV for holes and 0.1 for electrons, against a measured 1.2 and 2.8 (Supardan and colleagues, 2019)."], "quench_ps": 13.8, "partly_crystallised": false, "strongest_bragg_peak_of_the_cations": 0.416, "barriers_ev": {"electrons": 1.084, "holes": 1.518}, "r2scan_gap_at_one_k_point_ev": 2.267, "largest_force_left_ev_angstrom": 0.069, "structure_from_learned_potential": {"lattice_angstrom": [[9.567, 5.524, 0.0], [-9.567, 5.524, 0.0], [0.0, 0.0, 45.037]], "sites_fractional": [["Ga", 0.0057, 0.5031, 0.6235], ["Ga", 0.1559, 0.8323, 0.6246], ["Ga", 0.0048, 0.0129, 0.6204], ["Ga", 0.1687, 0.3407, 0.6223], ["Ga", 0.3372, 0.6714, 0.6247], ["Ga", 0.3361, 0.1773, 0.6221], ["Ga", 0.5001, 0.5049, 0.6227], ["Ga", 0.6776, 0.839, 0.6253], ["Ga", 0.5048, 0.0037, 0.6244], ["Ga", 0.6687, 0.3378, 0.6243], ["Ga", 0.8297, 0.6663, 0.6215], ["Ga", 0.8316, 0.1715, 0.6222], ["N", 0.1703, 0.6731, 0.6099], ["N", 0.3317, 0.0012, 0.6113], ["N", 0.1717, 0.1766, 0.6075], ["N", 0.3337, 0.5055, 0.6084], ["N", 0.5063, 0.8371, 0.6108], ["N", 0.505, 0.3399, 0.6085], ["N", 0.6662, 0.6702, 0.6081], ["N", 0.834, 0.0064, 0.6083], ["N", 0.6656, 0.1708, 0.6088], ["N", 0.8374, 0.5016, 0.6091], ["N", 0.9963, 0.8387, 0.6084], ["N", 0.9994, 0.3359, 0.6083], ["Ga", 0.1675, 0.6677, 0.566], ["Ga", 0.333, 0.9997, 0.5665], ["Ga", 0.1677, 0.1684, 0.5646], ["Ga", 0.3335, 0.5009, 0.5653], ["Ga", 0.5012, 0.8336, 0.5665], ["Ga", 0.5013, 0.3345, 0.5654], ["Ga", 0.6664, 0.6674, 0.5653], ["Ga", 0.8324, 0.0002, 0.5652], ["Ga", 0.6662, 0.1673, 0.5655], ["Ga", 0.8338, 0.4996, 0.5656], ["Ga", 0.9998, 0.8337, 0.5652], ["Ga", 0.9998, 0.3336, 0.5652], ["N", 0.0, 0.5, 0.5511], ["N", 0.1667, 0.8333, 0.5511], ["N", 0.0, 0.0, 0.5511], ["N", 0.1667, 0.3333, 0.5511], ["N", 0.3333, 0.6667, 0.5511], ["N", 0.3333, 0.1667, 0.5511], ["N", 0.5, 0.5, 0.5511], ["N", 0.6667, 0.8333, 0.5511], ["N", 0.5, 0.0, 0.5511], ["N", 0.6667, 0.3333, 0.5511], ["N", 0.8333, 0.6667, 0.5511], ["N", 0.8333, 0.1667, 0.5511], ["Ga", 0.0, 0.5, 0.5076], ["Ga", 0.1667, 0.8333, 0.5076], ["Ga", 0.0, 0.0, 0.5076], ["Ga", 0.1667, 0.3333, 0.5076], ["Ga", 0.3333, 0.6667, 0.5076], ["Ga", 0.3333, 0.1667, 0.5076], ["Ga", 0.5, 0.5, 0.5076], ["Ga", 0.6667, 0.8333, 0.5076], ["Ga", 0.5, 0.0, 0.5076], ["Ga", 0.6667, 0.3333, 0.5076], ["Ga", 0.8333, 0.6667, 0.5076], ["Ga", 0.8333, 0.1667, 0.5076], ["N", 0.1667, 0.6667, 0.4934], ["N", 0.3333, 1.0, 0.4934], ["N", 0.1667, 0.1667, 0.4934], ["N", 0.3333, 0.5, 0.4934], ["N", 0.5, 0.8333, 0.4934], ["N", 0.5, 0.3333, 0.4934], ["N", 0.6667, 0.6667, 0.4934], ["N", 0.8333, 1.0, 0.4934], ["N", 0.6667, 0.1667, 0.4934], ["N", 0.8333, 0.5, 0.4934], ["N", 0.0, 0.8333, 0.4934], ["N", 1.0, 0.3333, 0.4934], ["Ga", 0.1667, 0.6667, 0.45], ["Ga", 0.3333, 1.0, 0.45], ["Ga", 0.1667, 0.1667, 0.45], ["Ga", 0.3333, 0.5, 0.45], ["Ga", 0.5, 0.8333, 0.45], ["Ga", 0.5, 0.3333, 0.45], ["Ga", 0.6667, 0.6667, 0.45], ["Ga", 0.8333, 1.0, 0.45], ["Ga", 0.6667, 0.1667, 0.45], ["Ga", 0.8333, 0.5, 0.45], ["Ga", 0.0, 0.8333, 0.45], ["Ga", 1.0, 0.3333, 0.45], ["N", 0.0, 0.5, 0.4358], ["N", 0.1667, 0.8333, 0.4358], ["N", 0.0, 0.0, 0.4358], ["N", 0.1667, 0.3333, 0.4358], ["N", 0.3333, 0.6667, 0.4358], ["N", 0.3333, 0.1667, 0.4358], ["N", 0.5, 0.5, 0.4358], ["N", 0.6667, 0.8333, 0.4358], ["N", 0.5, 0.0, 0.4358], ["N", 0.6667, 0.3333, 0.4358], ["N", 0.8333, 0.6667, 0.4358], ["N", 0.8333, 0.1667, 0.4358], ["Ga", 0.0, 0.5, 0.3923], ["Ga", 0.1667, 0.8333, 0.3923], ["Ga", 0.0, 0.0, 0.3923], ["Ga", 0.1667, 0.3333, 0.3923], ["Ga", 0.3333, 0.6667, 0.3923], ["Ga", 0.3333, 0.1667, 0.3923], ["Ga", 0.5, 0.5, 0.3923], ["Ga", 0.6667, 0.8333, 0.3923], ["Ga", 0.5, 0.0, 0.3923], ["Ga", 0.6667, 0.3333, 0.3923], ["Ga", 0.8333, 0.6667, 0.3923], ["Ga", 0.8333, 0.1667, 0.3923], ["N", 0.1667, 0.6667, 0.3781], ["N", 0.3333, 1.0, 0.3781], ["N", 0.1667, 0.1667, 0.3781], ["N", 0.3333, 0.5, 0.3781], ["N", 0.5, 0.8333, 0.3781], ["N", 0.5, 0.3333, 0.3781], ["N", 0.6667, 0.6667, 0.3781], ["N", 0.8333, 1.0, 0.3781], ["N", 0.6667, 0.1667, 0.3781], ["N", 0.8333, 0.5, 0.3781], ["N", 0.0, 0.8333, 0.3781], ["N", 1.0, 0.3333, 0.3781], ["H", 0.3333, 1.0, 0.3555], ["H", 0.1667, 0.1667, 0.3555], ["H", 0.3333, 0.5, 0.3555], ["H", 0.5, 0.8333, 0.3555], ["H", 0.6667, 0.6667, 0.3555], ["H", 0.6667, 0.1667, 0.3555], ["H", 0.8333, 0.5, 0.3555], ["H", 0.0, 0.8333, 0.3555], ["H", 1.0, 0.3333, 0.3555], ["Ga", 0.9943, 0.4926, 0.0026], ["Ga", 0.1621, 0.8264, 0.0001], ["Ga", 0.0026, 0.0008, 0.9997], ["Ga", 0.1655, 0.3297, 0.9979], ["Ga", 0.3327, 0.6623, 0.0009], ["Ga", 0.3322, 0.1603, 0.9994], ["Ga", 0.4971, 0.4966, 0.0008], ["Ga", 0.6637, 0.8277, 0.9997], ["Ga", 0.4967, 0.9941, 0.0021], ["Ga", 0.6656, 0.3282, 0.0006], ["Ga", 0.8304, 0.6628, 0.9984], ["Ga", 0.8282, 0.1585, 0.0019], ["N", 0.1651, 0.662, 0.0141], ["N", 0.3284, 0.9929, 0.0144], ["N", 0.1684, 0.165, 0.0141], ["N", 0.331, 0.496, 0.0144], ["N", 0.4982, 0.8279, 0.0149], ["N", 0.4975, 0.3289, 0.0135], ["N", 0.6654, 0.6631, 0.014], ["N", 0.8319, 0.9928, 0.014], ["N", 0.6623, 0.1617, 0.0155], ["N", 0.8294, 0.4982, 0.0147], ["N", 0.9975, 0.8296, 0.0134], ["N", 0.9975, 0.3257, 0.0145], ["Ga", 0.167, 0.6666, 0.0578], ["Ga", 0.3324, 0.9993, 0.0577], ["Ga", 0.1671, 0.1669, 0.0572], ["Ga", 0.3327, 0.499, 0.0576], ["Ga", 0.5, 0.8324, 0.058], ["Ga", 0.4995, 0.3326, 0.0573], ["Ga", 0.6671, 0.6665, 0.0574], ["Ga", 0.8334, 0.9986, 0.0575], ["Ga", 0.6663, 0.1665, 0.0583], ["Ga", 0.8325, 0.5004, 0.0578], ["Ga", 0.9995, 0.8327, 0.0571], ["Ga", 0.0005, 0.3321, 0.0577], ["N", 0.0, 0.5, 0.0719], ["N", 0.1667, 0.8333, 0.0719], ["N", 0.0, 0.0, 0.0719], ["N", 0.1667, 0.3333, 0.0719], ["N", 0.3333, 0.6667, 0.0719], ["N", 0.3333, 0.1667, 0.0719], ["N", 0.5, 0.5, 0.0719], ["N", 0.6667, 0.8333, 0.0719], ["N", 0.5, 0.0, 0.0719], ["N", 0.6667, 0.3333, 0.0719], ["N", 0.8333, 0.6667, 0.0719], ["N", 0.8333, 0.1667, 0.0719], ["Ga", 0.0, 0.5, 0.1153], ["Ga", 0.1667, 0.8333, 0.1153], ["Ga", 0.0, 0.0, 0.1153], ["Ga", 0.1667, 0.3333, 0.1153], ["Ga", 0.3333, 0.6667, 0.1153], ["Ga", 0.3333, 0.1667, 0.1153], ["Ga", 0.5, 0.5, 0.1153], ["Ga", 0.6667, 0.8333, 0.1153], ["Ga", 0.5, 0.0, 0.1153], ["Ga", 0.6667, 0.3333, 0.1153], ["Ga", 0.8333, 0.6667, 0.1153], ["Ga", 0.8333, 0.1667, 0.1153], ["N", 0.1667, 0.6667, 0.1295], ["N", 0.3333, 1.0, 0.1295], ["N", 0.1667, 0.1667, 0.1295], ["N", 0.3333, 0.5, 0.1295], ["N", 0.5, 0.8333, 0.1295], ["N", 0.5, 0.3333, 0.1295], ["N", 0.6667, 0.6667, 0.1295], ["N", 0.8333, 1.0, 0.1295], ["N", 0.6667, 0.1667, 0.1295], ["N", 0.8333, 0.5, 0.1295], ["N", 0.0, 0.8333, 0.1295], ["N", 1.0, 0.3333, 0.1295], ["Ga", 0.1667, 0.6667, 0.173], ["Ga", 0.3333, 1.0, 0.173], ["Ga", 0.1667, 0.1667, 0.173], ["Ga", 0.3333, 0.5, 0.173], ["Ga", 0.5, 0.8333, 0.173], ["Ga", 0.5, 0.3333, 0.173], ["Ga", 0.6667, 0.6667, 0.173], ["Ga", 0.8333, 1.0, 0.173], ["Ga", 0.6667, 0.1667, 0.173], ["Ga", 0.8333, 0.5, 0.173], ["Ga", 0.0, 0.8333, 0.173], ["Ga", 1.0, 0.3333, 0.173], ["N", 0.0, 0.5, 0.1872], ["N", 0.1667, 0.8333, 0.1872], ["N", 0.0, 0.0, 0.1872], ["N", 0.1667, 0.3333, 0.1872], ["N", 0.3333, 0.6667, 0.1872], ["N", 0.3333, 0.1667, 0.1872], ["N", 0.5, 0.5, 0.1872], ["N", 0.6667, 0.8333, 0.1872], ["N", 0.5, 0.0, 0.1872], ["N", 0.6667, 0.3333, 0.1872], ["N", 0.8333, 0.6667, 0.1872], ["N", 0.8333, 0.1667, 0.1872], ["Ga", 0.0, 0.5, 0.2307], ["Ga", 0.1667, 0.8333, 0.2307], ["Ga", 0.0, 0.0, 0.2307], ["Ga", 0.1667, 0.3333, 0.2307], ["Ga", 0.3333, 0.6667, 0.2307], ["Ga", 0.3333, 0.1667, 0.2307], ["Ga", 0.5, 0.5, 0.2307], ["Ga", 0.6667, 0.8333, 0.2307], ["Ga", 0.5, 0.0, 0.2307], ["Ga", 0.6667, 0.3333, 0.2307], ["Ga", 0.8333, 0.6667, 0.2307], ["Ga", 0.8333, 0.1667, 0.2307], ["N", 0.1667, 0.6667, 0.2449], ["N", 0.3333, 1.0, 0.2449], ["N", 0.1667, 0.1667, 0.2449], ["N", 0.3333, 0.5, 0.2449], ["N", 0.5, 0.8333, 0.2449], ["N", 0.5, 0.3333, 0.2449], ["N", 0.6667, 0.6667, 0.2449], ["N", 0.8333, 1.0, 0.2449], ["N", 0.6667, 0.1667, 0.2449], ["N", 0.8333, 0.5, 0.2449], ["N", 0.0, 0.8333, 0.2449], ["N", 1.0, 0.3333, 0.2449], ["H", 0.3333, 1.0, 0.2675], ["H", 0.1667, 0.1667, 0.2675], ["H", 0.3333, 0.5, 0.2675], ["H", 0.5, 0.8333, 0.2675], ["H", 0.6667, 0.6667, 0.2675], ["H", 0.6667, 0.1667, 0.2675], ["H", 0.8333, 0.5, 0.2675], ["H", 0.0, 0.8333, 0.2675], ["H", 1.0, 0.3333, 0.2675], ["Zr", 0.8777, 0.0515, 0.8705], ["O", 0.0723, 0.1978, 0.8938], ["O", 0.7904, 0.1327, 0.9617], ["O", 0.8254, 0.6578, 0.662], ["Lu", 0.3859, 0.473, 0.7527], ["Lu", 0.4682, 0.8172, 0.7523], ["O", 0.4648, 0.0447, 0.8442], ["O", 0.1782, 0.3272, 0.9581], ["Zr", 0.6387, 0.7896, 0.8169], ["O", 0.3407, 0.1941, 0.663], ["O", 0.9846, 0.482, 0.9622], ["O", 0.4362, 0.32, 0.9036], ["O", 0.362, 0.6295, 0.7239], ["O", 0.5717, 0.5442, 0.7193], ["Lu", 0.1491, 0.6228, 0.9356], ["O", 0.6359, 0.9366, 0.7868], ["O", 0.7812, 0.79, 0.7893], ["O", 0.9501, 0.0249, 0.7181], ["O", 0.1243, 0.8413, 0.6654], ["Lu", 0.3021, 0.9704, 0.81], ["O", 0.2699, 0.7906, 0.9021], ["O", 0.4548, 0.3235, 0.8445], ["O", 0.1332, 0.3381, 0.7182], ["O", 0.5548, 0.5042, 0.7789], ["O", 0.2496, 0.4229, 0.8421], ["O", 0.729, 0.372, 0.8998], ["O", 0.4268, 0.6641, 0.7884], ["Lu", 0.8743, 0.5341, 0.6889], ["O", 0.8479, 0.2308, 0.7862], ["Lu", 0.6085, 0.3964, 0.808], ["Zr", 0.1264, 0.386, 0.8792], ["O", 0.0111, 0.4439, 0.9052], ["O", 0.6704, 0.8113, 0.7346], ["O", 0.5085, 0.513, 0.9592], ["Zr", 0.4521, 0.4799, 0.8656], ["O", 0.8656, 0.8884, 0.9003], ["O", 0.0159, 0.0505, 0.661], ["Lu", 0.8391, 0.3131, 0.9359], ["O", 0.2005, 0.33, 0.7789], ["O", 0.1703, 0.9819, 0.9111], ["O", 0.0888, 0.5554, 0.8539], ["O", 0.6776, 0.3294, 0.9598], ["O", 0.2121, 0.066, 0.7819], ["Zr", 0.1862, 0.5206, 0.6932], ["Lu", 0.1147, 0.7848, 0.7399], ["Lu", 0.5418, 0.6847, 0.6902], ["O", 0.1551, 0.8091, 0.9572], ["O", 0.2051, 0.9883, 0.7217], ["Lu", 0.996, 0.9377, 0.8059], ["O", 0.6769, 0.3446, 0.666], ["O", 0.4902, 0.1619, 0.7086], ["O", 0.615, 0.6008, 0.8996], ["O", 0.3296, 0.6516, 0.9584], ["O", 0.8256, 0.178, 0.6642], ["O", 0.6763, 0.9713, 0.8458], ["Lu", 0.5277, 0.2187, 0.8743], ["O", 0.754, 0.3657, 0.7197], ["Zr", 0.6396, 0.9856, 0.9337], ["Zr", 0.6705, 0.1685, 0.6958], ["Lu", 0.3186, 0.0121, 0.6803], ["O", 0.5226, 0.1798, 0.7905], ["Zr", 0.3288, 0.9759, 0.9328], ["O", 0.3605, 0.2818, 0.7343], ["O", 0.8248, 0.8586, 0.8447], ["O", 0.8106, 0.4883, 0.7802], ["O", 0.8788, 0.5999, 0.8472], ["O", 0.9615, 0.0806, 0.7762], ["O", 0.3267, 0.887, 0.7647], ["O", 0.3442, 0.6618, 0.6663], ["O", 0.0265, 0.5111, 0.665], ["Lu", 0.9042, 0.3865, 0.7507], ["Lu", 0.1434, 0.1526, 0.7462], ["O", 0.6046, 0.0151, 0.7303], ["Zr", 0.7875, 0.0143, 0.7473], ["Lu", 0.7339, 0.6472, 0.7525], ["Lu", 0.3991, 0.1155, 0.7505], ["O", 0.3368, 0.1369, 0.9582], ["O", 0.0636, 0.5703, 0.7233], ["Lu", 0.5001, 0.3563, 0.6919], ["O", 0.0256, 0.0099, 0.9587], ["O", 0.9373, 0.2802, 0.8527], ["Lu", 0.6596, 0.1203, 0.8135], ["O", 0.7049, 0.3069, 0.841], ["O", 0.0893, 0.4945, 0.7948], ["Zr", 0.8744, 0.424, 0.8667], ["O", 0.5023, 0.0483, 0.9057], ["O", 0.9081, 0.7125, 0.7205], ["O", 0.2843, 0.7801, 0.8316], ["O", 0.855, 0.197, 0.7217], ["Zr", 0.7917, 0.7036, 0.8723], ["O", 0.5128, 0.0184, 0.6657], ["O", 0.481, 0.9732, 0.9611], ["Zr", 0.0335, 0.2613, 0.8045], ["Lu", 0.462, 0.8737, 0.8688], ["Zr", 0.9916, 0.1885, 0.6871], ["Lu", 0.1213, 0.763, 0.8687], ["Zr", 0.9726, 0.8446, 0.9324], ["O", 0.493, 0.5078, 0.6631], ["Lu", 0.9228, 0.8545, 0.684], ["O", 0.9469, 0.6936, 0.8994], ["O", 0.0117, 0.1127, 0.8339], ["O", 0.6334, 0.8192, 0.9585], ["Zr", 0.4782, 0.6453, 0.9324], ["O", 0.6316, 0.5938, 0.8407], ["O", 0.7832, 0.1158, 0.9028], ["Lu", 0.6229, 0.447, 0.9317], ["O", 0.7164, 0.8382, 0.6658], ["O", 0.1209, 0.9013, 0.8379], ["O", 0.3208, 0.5071, 0.9007], ["O", 0.5457, 0.8167, 0.9061], ["Lu", 0.2091, 0.1977, 0.9304], ["O", 0.4604, 0.6863, 0.8479], ["O", 0.0364, 0.7795, 0.7818], ["Lu", 0.9831, 0.6063, 0.8066], ["O", 0.1492, 0.3525, 0.6631], ["O", 0.8307, 0.6761, 0.957], ["Zr", 0.2769, 0.6012, 0.8196]]}, "structure_after_r2scan": {"lattice_angstrom": [[9.567, 5.524, 0.0], [-9.567, 5.524, 0.0], [0.0, 0.0, 45.037]], "sites_fractional": [["Ga", 0.0061, 0.503, 0.6233], ["Ga", 0.1565, 0.8327, 0.6241], ["Ga", 0.005, 0.0126, 0.6202], ["Ga", 0.1688, 0.34, 0.6224], ["Ga", 0.3376, 0.6708, 0.6245], ["Ga", 0.3368, 0.1769, 0.6219], ["Ga", 0.5004, 0.5042, 0.6225], ["Ga", 0.6779, 0.8383, 0.625], ["Ga", 0.5055, 0.0035, 0.624], ["Ga", 0.6694, 0.3377, 0.6243], ["Ga", 0.8299, 0.6658, 0.6214], ["Ga", 0.8321, 0.171, 0.6222], ["N", 0.1708, 0.673, 0.6098], ["N", 0.3325, 0.0013, 0.6109], ["N", 0.1723, 0.1765, 0.6074], ["N", 0.3338, 0.5048, 0.6084], ["N", 0.5067, 0.8367, 0.6106], ["N", 0.5057, 0.3396, 0.6085], ["N", 0.6664, 0.6696, 0.608], ["N", 0.8343, 0.0063, 0.6082], ["N", 0.6666, 0.171, 0.6088], ["N", 0.838, 0.5014, 0.609], ["N", 0.9963, 0.8386, 0.6082], ["N", 0.9999, 0.3357, 0.6083], ["Ga", 0.1676, 0.6676, 0.566], ["Ga", 0.3332, 0.9997, 0.5664], ["Ga", 0.1678, 0.1685, 0.5647], ["Ga", 0.3334, 0.5008, 0.5654], ["Ga", 0.5012, 0.8335, 0.5665], ["Ga", 0.5015, 0.3346, 0.5654], ["Ga", 0.6664, 0.6673, 0.5653], ["Ga", 0.8324, 0.0002, 0.5652], ["Ga", 0.6664, 0.1674, 0.5656], ["Ga", 0.8338, 0.4995, 0.5656], ["Ga", 0.9996, 0.8337, 0.5651], ["Ga", 0.9999, 0.3336, 0.5653], ["N", 0.0, 0.5, 0.5511], ["N", 0.1667, 0.8333, 0.5511], ["N", 0.0, 0.0, 0.5511], ["N", 0.1667, 0.3333, 0.5511], ["N", 0.3333, 0.6667, 0.5511], ["N", 0.3333, 0.1667, 0.5511], ["N", 0.5, 0.5, 0.5511], ["N", 0.6667, 0.8333, 0.5511], ["N", 0.5, 0.0, 0.5511], ["N", 0.6667, 0.3333, 0.5511], ["N", 0.8333, 0.6667, 0.5511], ["N", 0.8333, 0.1667, 0.5511], ["Ga", 0.0, 0.5, 0.5076], ["Ga", 0.1667, 0.8333, 0.5076], ["Ga", 0.0, 0.0, 0.5076], ["Ga", 0.1667, 0.3333, 0.5076], ["Ga", 0.3333, 0.6667, 0.5076], ["Ga", 0.3333, 0.1667, 0.5076], ["Ga", 0.5, 0.5, 0.5076], ["Ga", 0.6667, 0.8333, 0.5076], ["Ga", 0.5, 0.0, 0.5076], ["Ga", 0.6667, 0.3333, 0.5076], ["Ga", 0.8333, 0.6667, 0.5076], ["Ga", 0.8333, 0.1667, 0.5076], ["N", 0.1667, 0.6667, 0.4934], ["N", 0.3333, 1.0, 0.4934], ["N", 0.1667, 0.1667, 0.4934], ["N", 0.3333, 0.5, 0.4934], ["N", 0.5, 0.8333, 0.4934], ["N", 0.5, 0.3333, 0.4934], ["N", 0.6667, 0.6667, 0.4934], ["N", 0.8333, 1.0, 0.4934], ["N", 0.6667, 0.1667, 0.4934], ["N", 0.8333, 0.5, 0.4934], ["N", 0.0, 0.8333, 0.4934], ["N", 1.0, 0.3333, 0.4934], ["Ga", 0.1667, 0.6667, 0.45], ["Ga", 0.3333, 1.0, 0.45], ["Ga", 0.1667, 0.1667, 0.45], ["Ga", 0.3333, 0.5, 0.45], ["Ga", 0.5, 0.8333, 0.45], ["Ga", 0.5, 0.3333, 0.45], ["Ga", 0.6667, 0.6667, 0.45], ["Ga", 0.8333, 1.0, 0.45], ["Ga", 0.6667, 0.1667, 0.45], ["Ga", 0.8333, 0.5, 0.45], ["Ga", 0.0, 0.8333, 0.45], ["Ga", 1.0, 0.3333, 0.45], ["N", 0.0, 0.5, 0.4358], ["N", 0.1667, 0.8333, 0.4358], ["N", 0.0, 0.0, 0.4358], ["N", 0.1667, 0.3333, 0.4358], ["N", 0.3333, 0.6667, 0.4358], ["N", 0.3333, 0.1667, 0.4358], ["N", 0.5, 0.5, 0.4358], ["N", 0.6667, 0.8333, 0.4358], ["N", 0.5, 0.0, 0.4358], ["N", 0.6667, 0.3333, 0.4358], ["N", 0.8333, 0.6667, 0.4358], ["N", 0.8333, 0.1667, 0.4358], ["Ga", 0.0, 0.5, 0.3923], ["Ga", 0.1667, 0.8333, 0.3923], ["Ga", 0.0, 0.0, 0.3923], ["Ga", 0.1667, 0.3333, 0.3923], ["Ga", 0.3333, 0.6667, 0.3923], ["Ga", 0.3333, 0.1667, 0.3923], ["Ga", 0.5, 0.5, 0.3923], ["Ga", 0.6667, 0.8333, 0.3923], ["Ga", 0.5, 0.0, 0.3923], ["Ga", 0.6667, 0.3333, 0.3923], ["Ga", 0.8333, 0.6667, 0.3923], ["Ga", 0.8333, 0.1667, 0.3923], ["N", 0.1667, 0.6667, 0.3781], ["N", 0.3333, 1.0, 0.3781], ["N", 0.1667, 0.1667, 0.3781], ["N", 0.3333, 0.5, 0.3781], ["N", 0.5, 0.8333, 0.3781], ["N", 0.5, 0.3333, 0.3781], ["N", 0.6667, 0.6667, 0.3781], ["N", 0.8333, 1.0, 0.3781], ["N", 0.6667, 0.1667, 0.3781], ["N", 0.8333, 0.5, 0.3781], ["N", 0.0, 0.8333, 0.3781], ["N", 1.0, 0.3333, 0.3781], ["H", 0.3333, 1.0, 0.3555], ["H", 0.1667, 0.1667, 0.3555], ["H", 0.3333, 0.5, 0.3555], ["H", 0.5, 0.8333, 0.3555], ["H", 0.6667, 0.6667, 0.3555], ["H", 0.6667, 0.1667, 0.3555], ["H", 0.8333, 0.5, 0.3555], ["H", 0.0, 0.8333, 0.3555], ["H", 1.0, 0.3333, 0.3555], ["Ga", 0.9951, 0.493, 0.0023], ["Ga", 0.1631, 0.8267, 0.9998], ["Ga", 0.0034, 0.0013, 0.9994], ["Ga", 0.1662, 0.3296, 0.9977], ["Ga", 0.3335, 0.6624, 0.0006], ["Ga", 0.3329, 0.1608, 0.9993], ["Ga", 0.4979, 0.497, 0.0006], ["Ga", 0.6642, 0.828, 0.9996], ["Ga", 0.4975, 0.9943, 0.0018], ["Ga", 0.6665, 0.3289, 0.0006], ["Ga", 0.831, 0.6634, 0.9982], ["Ga", 0.8288, 0.1588, 0.0017], ["N", 0.1661, 0.6624, 0.014], ["N", 0.3293, 0.9933, 0.0142], ["N", 0.1692, 0.1651, 0.014], ["N", 0.3315, 0.4962, 0.0142], ["N", 0.4988, 0.8282, 0.0148], ["N", 0.4983, 0.3294, 0.0135], ["N", 0.6661, 0.6636, 0.0139], ["N", 0.8327, 0.9932, 0.0139], ["N", 0.6629, 0.162, 0.0153], ["N", 0.8306, 0.499, 0.0147], ["N", 0.9986, 0.8301, 0.0133], ["N", 0.9981, 0.3261, 0.0143], ["Ga", 0.1671, 0.6667, 0.0577], ["Ga", 0.3325, 0.9993, 0.0576], ["Ga", 0.1672, 0.1669, 0.0571], ["Ga", 0.3327, 0.499, 0.0574], ["Ga", 0.5001, 0.8325, 0.0579], ["Ga", 0.4995, 0.3327, 0.0573], ["Ga", 0.6671, 0.6666, 0.0573], ["Ga", 0.8334, 0.9986, 0.0575], ["Ga", 0.6662, 0.1665, 0.0582], ["Ga", 0.8326, 0.5006, 0.0577], ["Ga", 0.9995, 0.8328, 0.057], ["Ga", 0.0006, 0.3321, 0.0576], ["N", 0.0, 0.5, 0.0719], ["N", 0.1667, 0.8333, 0.0719], ["N", 0.0, 0.0, 0.0719], ["N", 0.1667, 0.3333, 0.0719], ["N", 0.3333, 0.6667, 0.0719], ["N", 0.3333, 0.1667, 0.0719], ["N", 0.5, 0.5, 0.0719], ["N", 0.6667, 0.8333, 0.0719], ["N", 0.5, 0.0, 0.0719], ["N", 0.6667, 0.3333, 0.0719], ["N", 0.8333, 0.6667, 0.0719], ["N", 0.8333, 0.1667, 0.0719], ["Ga", 0.0, 0.5, 0.1153], ["Ga", 0.1667, 0.8333, 0.1153], ["Ga", 0.0, 0.0, 0.1153], ["Ga", 0.1667, 0.3333, 0.1153], ["Ga", 0.3333, 0.6667, 0.1153], ["Ga", 0.3333, 0.1667, 0.1153], ["Ga", 0.5, 0.5, 0.1153], ["Ga", 0.6667, 0.8333, 0.1153], ["Ga", 0.5, 0.0, 0.1153], ["Ga", 0.6667, 0.3333, 0.1153], ["Ga", 0.8333, 0.6667, 0.1153], ["Ga", 0.8333, 0.1667, 0.1153], ["N", 0.1667, 0.6667, 0.1295], ["N", 0.3333, 1.0, 0.1295], ["N", 0.1667, 0.1667, 0.1295], ["N", 0.3333, 0.5, 0.1295], ["N", 0.5, 0.8333, 0.1295], ["N", 0.5, 0.3333, 0.1295], ["N", 0.6667, 0.6667, 0.1295], ["N", 0.8333, 1.0, 0.1295], ["N", 0.6667, 0.1667, 0.1295], ["N", 0.8333, 0.5, 0.1295], ["N", 0.0, 0.8333, 0.1295], ["N", 1.0, 0.3333, 0.1295], ["Ga", 0.1667, 0.6667, 0.173], ["Ga", 0.3333, 1.0, 0.173], ["Ga", 0.1667, 0.1667, 0.173], ["Ga", 0.3333, 0.5, 0.173], ["Ga", 0.5, 0.8333, 0.173], ["Ga", 0.5, 0.3333, 0.173], ["Ga", 0.6667, 0.6667, 0.173], ["Ga", 0.8333, 1.0, 0.173], ["Ga", 0.6667, 0.1667, 0.173], ["Ga", 0.8333, 0.5, 0.173], ["Ga", 0.0, 0.8333, 0.173], ["Ga", 1.0, 0.3333, 0.173], ["N", 0.0, 0.5, 0.1872], ["N", 0.1667, 0.8333, 0.1872], ["N", 0.0, 0.0, 0.1872], ["N", 0.1667, 0.3333, 0.1872], ["N", 0.3333, 0.6667, 0.1872], ["N", 0.3333, 0.1667, 0.1872], ["N", 0.5, 0.5, 0.1872], ["N", 0.6667, 0.8333, 0.1872], ["N", 0.5, 0.0, 0.1872], ["N", 0.6667, 0.3333, 0.1872], ["N", 0.8333, 0.6667, 0.1872], ["N", 0.8333, 0.1667, 0.1872], ["Ga", 0.0, 0.5, 0.2307], ["Ga", 0.1667, 0.8333, 0.2307], ["Ga", 0.0, 0.0, 0.2307], ["Ga", 0.1667, 0.3333, 0.2307], ["Ga", 0.3333, 0.6667, 0.2307], ["Ga", 0.3333, 0.1667, 0.2307], ["Ga", 0.5, 0.5, 0.2307], ["Ga", 0.6667, 0.8333, 0.2307], ["Ga", 0.5, 0.0, 0.2307], ["Ga", 0.6667, 0.3333, 0.2307], ["Ga", 0.8333, 0.6667, 0.2307], ["Ga", 0.8333, 0.1667, 0.2307], ["N", 0.1667, 0.6667, 0.2449], ["N", 0.3333, 1.0, 0.2449], ["N", 0.1667, 0.1667, 0.2449], ["N", 0.3333, 0.5, 0.2449], ["N", 0.5, 0.8333, 0.2449], ["N", 0.5, 0.3333, 0.2449], ["N", 0.6667, 0.6667, 0.2449], ["N", 0.8333, 1.0, 0.2449], ["N", 0.6667, 0.1667, 0.2449], ["N", 0.8333, 0.5, 0.2449], ["N", 0.0, 0.8333, 0.2449], ["N", 1.0, 0.3333, 0.2449], ["H", 0.3333, 1.0, 0.2675], ["H", 0.1667, 0.1667, 0.2675], ["H", 0.3333, 0.5, 0.2675], ["H", 0.5, 0.8333, 0.2675], ["H", 0.6667, 0.6667, 0.2675], ["H", 0.6667, 0.1667, 0.2675], ["H", 0.8333, 0.5, 0.2675], ["H", 0.0, 0.8333, 0.2675], ["H", 1.0, 0.3333, 0.2675], ["Zr", 0.881, 0.0512, 0.8707], ["O", 0.0755, 0.1976, 0.8934], ["O", 0.7916, 0.1335, 0.9616], ["O", 0.8288, 0.6575, 0.6617], ["Lu", 0.387, 0.4717, 0.7528], ["Lu", 0.4682, 0.8146, 0.7528], ["O", 0.4685, 0.0462, 0.8444], ["O", 0.1793, 0.3247, 0.958], ["Zr", 0.6404, 0.7885, 0.8171], ["O", 0.3437, 0.1926, 0.6627], ["O", 0.9878, 0.4825, 0.962], ["O", 0.4366, 0.3188, 0.9037], ["O", 0.3639, 0.6283, 0.7238], ["O", 0.5741, 0.5415, 0.7192], ["Lu", 0.1512, 0.6242, 0.9352], ["O", 0.6382, 0.9367, 0.7864], ["O", 0.7812, 0.7905, 0.7889], ["O", 0.9516, 0.0226, 0.7178], ["O", 0.1254, 0.8449, 0.6646], ["Lu", 0.3056, 0.9708, 0.8103], ["O", 0.2727, 0.7921, 0.902], ["O", 0.4577, 0.3248, 0.8443], ["O", 0.1301, 0.3386, 0.7185], ["O", 0.5564, 0.5028, 0.7789], ["O", 0.2491, 0.4213, 0.8417], ["O", 0.7304, 0.372, 0.8997], ["O", 0.429, 0.6626, 0.7886], ["Lu", 0.8755, 0.5328, 0.6891], ["O", 0.8531, 0.2361, 0.7874], ["Lu", 0.6097, 0.3934, 0.8076], ["Zr", 0.1284, 0.3866, 0.8792], ["O", 0.012, 0.4439, 0.9051], ["O", 0.6721, 0.8066, 0.7341], ["O", 0.5098, 0.5128, 0.9591], ["Zr", 0.4539, 0.4807, 0.8653], ["O", 0.8671, 0.8866, 0.9003], ["O", 0.0151, 0.0506, 0.6606], ["Lu", 0.8403, 0.3136, 0.9359], ["O", 0.2017, 0.3285, 0.7789], ["O", 0.1722, 0.9821, 0.911], ["O", 0.0922, 0.5545, 0.8539], ["O", 0.6802, 0.3316, 0.9599], ["O", 0.2116, 0.0624, 0.7817], ["Zr", 0.187, 0.5201, 0.6932], ["Lu", 0.1156, 0.7828, 0.7402], ["Lu", 0.5439, 0.6825, 0.6902], ["O", 0.1565, 0.8093, 0.9571], ["O", 0.2052, 0.9852, 0.7215], ["Lu", 0.9968, 0.9372, 0.8058], ["O", 0.6786, 0.3445, 0.6659], ["O", 0.4923, 0.16, 0.7088], ["O", 0.6165, 0.6003, 0.8993], ["O", 0.3306, 0.6517, 0.9583], ["O", 0.8266, 0.1771, 0.6641], ["O", 0.6771, 0.969, 0.8455], ["Lu", 0.5304, 0.2199, 0.8744], ["O", 0.7576, 0.3624, 0.7195], ["Zr", 0.6415, 0.985, 0.9336], ["Zr", 0.6722, 0.1658, 0.696], ["Lu", 0.3208, 0.0109, 0.6802], ["O", 0.5237, 0.1764, 0.7905], ["Zr", 0.3313, 0.9766, 0.9326], ["O", 0.3597, 0.2795, 0.7341], ["O", 0.8276, 0.8583, 0.8445], ["O", 0.8109, 0.4864, 0.7793], ["O", 0.8817, 0.5999, 0.8471], ["O", 0.962, 0.081, 0.7762], ["O", 0.3271, 0.8856, 0.7647], ["O", 0.3453, 0.6603, 0.666], ["O", 0.028, 0.5118, 0.6648], ["Lu", 0.9096, 0.3842, 0.7503], ["Lu", 0.1431, 0.1499, 0.7463], ["O", 0.6041, 0.0066, 0.729], ["Zr", 0.7873, 0.0077, 0.747], ["Lu", 0.7362, 0.6449, 0.7525], ["Lu", 0.3993, 0.1135, 0.7505], ["O", 0.3379, 0.1367, 0.9581], ["O", 0.065, 0.5703, 0.723], ["Lu", 0.5025, 0.3544, 0.692], ["O", 0.0255, 0.0087, 0.9585], ["O", 0.9395, 0.2803, 0.853], ["Lu", 0.6637, 0.12, 0.8136], ["O", 0.7081, 0.3077, 0.8409], ["O", 0.095, 0.4989, 0.7941], ["Zr", 0.8771, 0.4245, 0.8667], ["O", 0.5044, 0.0494, 0.9056], ["O", 0.9098, 0.711, 0.7202], ["O", 0.2889, 0.7817, 0.832], ["O", 0.8545, 0.1922, 0.7219], ["Zr", 0.7937, 0.7036, 0.8723], ["O", 0.5145, 0.0193, 0.6651], ["O", 0.4814, 0.9718, 0.9609], ["Zr", 0.0375, 0.2625, 0.805], ["Lu", 0.464, 0.8731, 0.8687], ["Zr", 0.9915, 0.1871, 0.6871], ["Lu", 0.1233, 0.7632, 0.8686], ["Zr", 0.9748, 0.8439, 0.9324], ["O", 0.4957, 0.506, 0.6629], ["Lu", 0.9276, 0.8545, 0.6837], ["O", 0.9498, 0.6939, 0.8994], ["O", 0.0144, 0.1127, 0.8339], ["O", 0.6351, 0.819, 0.9584], ["Zr", 0.4791, 0.6448, 0.9323], ["O", 0.6344, 0.5943, 0.8405], ["O", 0.7853, 0.114, 0.9027], ["Lu", 0.6252, 0.4483, 0.9317], ["O", 0.717, 0.8363, 0.6653], ["O", 0.1229, 0.9001, 0.8375], ["O", 0.3223, 0.5076, 0.9005], ["O", 0.5469, 0.816, 0.9062], ["Lu", 0.2128, 0.1986, 0.9297], ["O", 0.4615, 0.6837, 0.848], ["O", 0.0326, 0.7763, 0.7816], ["Lu", 0.9817, 0.6034, 0.8061], ["O", 0.1487, 0.3511, 0.6631], ["O", 0.8311, 0.6745, 0.9567], ["Zr", 0.2785, 0.6017, 0.8197]]}, "definitions": "The barrier for holes is the channel's valence edge less the insulator's, and that for electrons is the insulator's conduction edge less the channel's. By our own rule, the glass's valence edge passes over one filled level for every 20 anions, which in oxides usually puts it 0.2 to 0.7 eV under the highest, and with nitrogen can put it further. Its conduction edge passes over up to as many empty levels that are spread over fewer than ten atoms.", "run_times": ["r²SCAN and HSE06 on the channel's crystal (4 atoms): 11 s on 16 vCPUs (Intel Xeon).", "melt, quench and vibrations of the glass with PET-MAD, 6 runs (100 atoms): 1,894 to 2,668 s each on 4 vCPUs (AMD EPYC).", "r²SCAN relaxation of the glass in the DFT code, 6 runs (100 atoms): 216 to 602 s each on 16 vCPUs (AMD EPYC).", "levels of the glass in the DFT code, once with HSE06 and twice with dielectric-dependent PBE0, 6 runs (100 atoms): 391 to 844 s each on 16 vCPUs (AMD EPYC, Intel Xeon).", "melt and quench of the insulator on the channel with PET-MAD, 10 runs (285 atoms): 1,438 to 1,776 s each on 16 vCPUs (AMD EPYC).", "r²SCAN relaxation of the stack in the DFT code, 10 runs (375 atoms): 479 to 1,778 s each on 16 vCPUs (AMD EPYC, Intel Xeon)."]}